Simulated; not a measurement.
{"series": "A molecule breaks one of a surface atom's bonds (the etchant: X₂; the proton's relay: none; the surface: Si(100)-(2×1), with one X on each dimer atom; the site: 1; the bond: to *Si (a back bond); the atom's end groups: X; the atom's bonds to the solid: 3; the reacting element: Ge)", "what_changes": "the halogen X", "about": "These values are gathered from the members' own records, and the series may have further members that aren't given here. A pair of members is compared in the methods that have both. The methods disagree on it if two put it in opposite orders, each by more than any stated margin, and it's otherwise too close to tell if one is within that margin. Signs are counted likewise. A percentage is null where the mean size is within the margin. Agreement between methods doesn't show that they're right.", "quantities": [{"quantity": "the reaction energy, in eV", "methods_and_checks": ["Plane-wave PAW DFT on slabs in the DFT code, with no zero-point terms. A learned potential proposed the structures, r²SCAN+rVV10 converged them, and any other method is a single point on those. Where 17 saddles from the same search were set against experiments, mostly for small molecules on silicon and metals, r²SCAN+rVV10's energy from the gas was off by 0.38 eV on average (70% of their mean size), and too low in 16. Against seven measured activation energies of eliminations from silanes, halodisilanes and germanes in the gas, r²SCAN+rVV10 with zero-point terms was off by 0.18 eV on average (8%), and missed our mark on the changes between like reactions (0.28 eV off, or about 100% of their mean size). On those molecules ωB97M-V (7%) and CCSD(T) (5%) met our marks. The highest step of one atom's removal didn't predict the measured activation energies of eight whole etches of Si and SiO₂, and missed our mark. Three of those, all by halogens or their atoms, had a stage for which no path to a stable product was found, and the other five were off by 0.8 eV on average (about 80%). RPBE has no dispersion term, so can put a state that dispersion binds, as it does a large adsorbed molecule, far too high. The methods' agreement is therefore also counted without it."], "members": [{"member": "F", "note": "Its own record lists a doubt. A search for the etchant's first reaction there has a record of its own.", "r²SCAN+rVV10": -6.43, "HSE06-D3(BJ)": -6.08, "rev-vdW-DF2": -6.04, "RPBE": -5.38, "ωB97M-V": -6.45}, {"member": "Cl", "note": "Its own record lists a doubt. A search for the etchant's first reaction there has a record of its own.", "r²SCAN+rVV10": -1.35, "HSE06-D3(BJ)": -1.21, "rev-vdW-DF2": -1.22, "RPBE": 0.13, "ωB97M-V": -1.44}], "agreement": {"margin": 0.03, "all methods but RPBE": {"on_each_member's_sign": {"agree": 2, "disagree": 0}, "on_each_pair's_order": {"agree": 1, "disagree": 0}}, "all methods": {"on_each_member's_sign": {"agree": 1, "disagree": 1}, "on_each_pair's_order": {"agree": 1, "disagree": 0}}, "HSE06-D3(BJ) against r²SCAN+rVV10": {"on_each_member's_sign": {"agree": 2, "disagree": 0}, "on_each_pair's_order": {"agree": 1, "disagree": 0}, "mean_difference": 0.245, "mean_absolute_difference_as_percent_of_the_mean_size": 6.3, "mean_absolute_difference_in_changes_between_members_as_percent_of_their_mean_size": 4.1}, "rev-vdW-DF2 against r²SCAN+rVV10": {"on_each_member's_sign": {"agree": 2, "disagree": 0}, "on_each_pair's_order": {"agree": 1, "disagree": 0}, "mean_difference": 0.26, "mean_absolute_difference_as_percent_of_the_mean_size": 6.7, "mean_absolute_difference_in_changes_between_members_as_percent_of_their_mean_size": 5.1}, "ωB97M-V against r²SCAN+rVV10": {"on_each_member's_sign": {"agree": 2, "disagree": 0}, "on_each_pair's_order": {"agree": 1, "disagree": 0}, "mean_difference": -0.055, "mean_absolute_difference_as_percent_of_the_mean_size": 1.4, "mean_absolute_difference_in_changes_between_members_as_percent_of_their_mean_size": 1.4}, "RPBE against r²SCAN+rVV10": {"on_each_member's_sign": {"agree": 1, "disagree": 1}, "on_each_pair's_order": {"agree": 1, "disagree": 0}, "mean_difference": 1.26, "mean_absolute_difference_as_percent_of_the_mean_size": 32.5, "mean_absolute_difference_in_changes_between_members_as_percent_of_their_mean_size": 8.5}}}]}